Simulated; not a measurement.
{"formula": "C8H12IN3", "space_group": "P-1", "property": "electric field gradients and quadrupole couplings", "method": {"name": "r²SCAN+rVV10", "program": "dft", "known_error": "In our tests on 74 crystals, 83 quadrupole couplings of various elements lay typically 10% from the measured ones, and within 25% four times in five, though small ones can be far off."}, "notes": ["The gradients are for atoms at rest. Vzz is the tensor's principal value of largest size. A coupling is the size of eQVzz/h, for the isotope's tabulated quadrupole moment Q (Stone, IAEA, INDC(NDS)-0833, 2021). A site's number counts its element's sites in the structure's order.", "Spin–orbit coupling is left out, which can move the gradients at and beside I. In our tests it moved some heavy elements' by next to nothing, and Bi's in Bi₂Se₃ by over half.", "Our tests had no ²H, and no ¹⁴N in a molecule. Where water or a CH₃, NH₃ or NH₄ group turns, a measured coupling is an average, and can be far smaller.", "The remaining notes are on the crystal's structure and ground state.", "In a crystal of molecules, the gap in r²SCAN+rVV10 was typically 35 to 45% narrower than by G₀W₀ in our tests.", "With spin–orbit coupling a gap in r²SCAN+rVV10 is usually too narrow, so it needn't be nearer the real one than the gap without."], "caution": "Some of these results are doubtful; see the notes after them.", "values": {"sites": {"C1": {"Vzz_1e21_V_per_m2": -2.6, "asymmetry": 0.43}, "C2": {"Vzz_1e21_V_per_m2": -2.04, "asymmetry": 0.16}, "C3": {"Vzz_1e21_V_per_m2": -2.59, "asymmetry": 0.39}, "C4": {"Vzz_1e21_V_per_m2": 4.06, "asymmetry": 0.04}, "C5": {"Vzz_1e21_V_per_m2": 2.12, "asymmetry": 0.48}, "C6": {"Vzz_1e21_V_per_m2": 4.01, "asymmetry": 0.23}, "C7": {"Vzz_1e21_V_per_m2": 1.34, "asymmetry": 0.84}, "C8": {"Vzz_1e21_V_per_m2": -4.16, "asymmetry": 0.02}, "H1": {"Vzz_1e21_V_per_m2": 2.82, "asymmetry": 0.09, "isotope": "2H", "quadrupole_coupling_size_MHz": 0.195, "highest_NQR_line_MHz": 0.151}, "H2": {"Vzz_1e21_V_per_m2": 2.57, "asymmetry": 0.13, "isotope": "2H", "quadrupole_coupling_size_MHz": 0.178, "highest_NQR_line_MHz": 0.139}, "H3": {"Vzz_1e21_V_per_m2": 2.71, "asymmetry": 0.09, "isotope": "2H", "quadrupole_coupling_size_MHz": 0.187, "highest_NQR_line_MHz": 0.145}, "H4": {"Vzz_1e21_V_per_m2": 2.52, "asymmetry": 0.06, "isotope": "2H", "quadrupole_coupling_size_MHz": 0.174, "highest_NQR_line_MHz": 0.133}, "H5": {"Vzz_1e21_V_per_m2": 2.69, "asymmetry": 0.04, "isotope": "2H", "quadrupole_coupling_size_MHz": 0.186, "highest_NQR_line_MHz": 0.142}, "H6": {"Vzz_1e21_V_per_m2": 2.9, "asymmetry": 0.09, "isotope": "2H", "quadrupole_coupling_size_MHz": 0.201, "highest_NQR_line_MHz": 0.155}, "H7": {"Vzz_1e21_V_per_m2": 2.7, "asymmetry": 0.07, "isotope": "2H", "quadrupole_coupling_size_MHz": 0.186, "highest_NQR_line_MHz": 0.143}, "H8": {"Vzz_1e21_V_per_m2": 2.68, "asymmetry": 0.1, "isotope": "2H", "quadrupole_coupling_size_MHz": 0.185, "highest_NQR_line_MHz": 0.144}, "H9": {"Vzz_1e21_V_per_m2": 2.74, "asymmetry": 0.08, "isotope": "2H", "quadrupole_coupling_size_MHz": 0.189, "highest_NQR_line_MHz": 0.146}, "H10": {"Vzz_1e21_V_per_m2": 2.7, "asymmetry": 0.08, "isotope": "2H", "quadrupole_coupling_size_MHz": 0.186, "highest_NQR_line_MHz": 0.144}, "H11": {"Vzz_1e21_V_per_m2": 2.61, "asymmetry": 0.07, "isotope": "2H", "quadrupole_coupling_size_MHz": 0.18, "highest_NQR_line_MHz": 0.138}, "H12": {"Vzz_1e21_V_per_m2": 2.75, "asymmetry": 0.06, "isotope": "2H", "quadrupole_coupling_size_MHz": 0.19, "highest_NQR_line_MHz": 0.146}, "N1": {"Vzz_1e21_V_per_m2": -4.11, "asymmetry": 0.07, "isotope": "14N", "quadrupole_coupling_size_MHz": 2.03, "highest_NQR_line_MHz": 1.56}, "N2": {"Vzz_1e21_V_per_m2": -4.14, "asymmetry": 0.01, "isotope": "14N", "quadrupole_coupling_size_MHz": 2.05, "highest_NQR_line_MHz": 1.54}, "N3": {"Vzz_1e21_V_per_m2": -7.8, "asymmetry": 0.04, "isotope": "14N", "quadrupole_coupling_size_MHz": 3.85, "highest_NQR_line_MHz": 2.93}, "I": {"Vzz_1e21_V_per_m2": -2.28, "asymmetry": 0.62, "Vzz_axis": "at 43° to the line to its nearest atom, an H", "isotope": "127I", "quadrupole_coupling_size_MHz": 37.9, "highest_NQR_line_MHz": 10.7}}}, "structure": {"cell": {"a": 7.733, "b": 7.793, "c": 8.925, "alpha": 88.33, "beta": 86.18, "gamma": 75.65}, "sites": [["C", "2i", 0.0404, 0.1817, 0.0712], ["C", "2i", 0.0419, 0.7896, 0.6877], ["C", "2i", 0.1882, 0.1184, 0.1502], ["C", "2i", 0.2459, 0.0941, 0.4262], ["C", "2i", 0.2918, 0.3822, 0.74], ["C", "2i", 0.2843, 0.6742, 0.8605], ["C", "2i", 0.3082, 0.4766, 0.8848], ["C", "2i", 0.3353, 0.1928, 0.7654], ["H", "2i", -0.0211, 0.8078, 0.0477], ["H", "2i", 0.1198, 0.7531, 0.5828], ["H", "2i", 0.1606, 0.1259, 0.5286], ["H", "2i", 0.1558, 0.4213, 0.7008], ["H", "2i", 0.2132, 0.4518, 0.9738], ["H", "2i", 0.3258, 0.0621, 0.1145], ["H", "2i", 0.3117, 0.9531, 0.4238], ["H", "2i", 0.311, 0.7349, 0.9621], ["H", "2i", 0.3443, 0.1732, 0.4181], ["H", "2i", 0.3743, 0.7026, 0.7692], ["H", "2i", 0.385, 0.4118, 0.6508], ["H", "2i", 0.4424, 0.4237, 0.923], ["N", "2i", 0.1013, 0.7625, 0.8254], ["N", "2i", 0.1332, 0.1381, 0.2997], ["N", "2i", 0.3696, 0.0421, 0.79], ["I", "2i", 0.2119, 0.6117, 0.3036]], "relaxed_in": "r²SCAN+rVV10", "starting_structure": "a measured one from the Crystallography Open Database"}, "ground_state": {"method": "r²SCAN+rVV10", "program": "dft", "energy_above_hull_meV_per_atom": 191, "magnetic_order": "none"}, "notes_on_the_results": {"notes": ["By Löwdin's projections, I's p orbital along the axis of Vzz holds 1.92 electrons, and the two across it 1.92 each on average. These counts move charge from anions to cations, so they compare only between sites with like neighbours, and to about 0.03 electron. In our tests an imbalance of under 0.2 electron followed the gradient poorly.", "Where the asymmetry is near 1, Vzz's sign and axis say little."]}, "run_times": {"this_property": ["r²SCAN+rVV10 single point with electric field gradients (48 atoms, 80 k-points): 22 s on 16 vCPUs (AMD EPYC).", "r²SCAN+rVV10 single point (48 atoms, 80 k-points): 28 s on 16 vCPUs (AMD EPYC).", "Together these used 13 vCPU-minutes."]}}